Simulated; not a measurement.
{"formula": "C5H5N3O4", "space_group": "P2_1/c", "property": "band gap", "method": {"name": "HSE06, without phonons or spin–orbit coupling, but for the values that name the coupling", "program": "dft", "known_error": ""}, "notes": ["HSE06's band edges were sought on its k-mesh, at points where the ground state's bands lie at or near their edges, and where its own levels pointed to a narrower gap. So a place that symmetry doesn't fix is usually taken from those bands, and is only rough.", "Coordinates of k are in the reciprocal axes of the conventional cell."], "caution": "The crystal's structure or ground state is in some doubt; see the notes after the results.", "structure": {"cell": {"a": 5.016, "b": 10.805, "c": 11.433, "beta": 97.72}, "sites": [["C", "4e", -0.0095, 0.0548, 0.327], ["C", "4e", 0.2121, 0.5358, 0.3776], ["C", "4e", 0.1804, 0.1697, 0.1701], ["C", "4e", 0.3736, 0.1849, 0.378], ["C", "4e", 0.3769, 0.219, 0.2631], ["H", "4e", 0.1275, 0.0447, 0.9166], ["H", "4e", 0.2704, 0.6044, 0.4456], ["H", "4e", 0.1894, 0.0816, 0.4945], ["H", "4e", 0.3835, 0.5078, 0.3353], ["H", "4e", 0.5174, 0.2195, 0.4491], ["O", "4e", 0.1767, 0.0157, 0.6408], ["O", "4e", 0.1664, 0.1896, 0.0648], ["O", "4e", 0.272, 0.6517, 0.6754], ["O", "4e", 0.3773, 0.6789, 0.8633], ["N", "4e", -0.0106, 0.0908, 0.2118], ["N", "4e", 0.1912, 0.1057, 0.4074], ["N", "4e", 0.4135, 0.6989, 0.7609]], "relaxed_in": "r²SCAN+rVV10", "starting_structure": "a measured one from the Crystallography Open Database"}, "values": {"band_gap_eV": 3.97, "gap_type": "indirect", "valence_top_at": "Γ", "conduction_bottom_at": "near k = (0.38, 0, 0.29)", "least_direct_gap_eV": 4.02, "least_direct_gap_at": "Γ", "band_gap_with_spin_orbit_eV": 3.97}, "ground_state": {"method": "r²SCAN+rVV10", "program": "dft", "energy_above_hull_meV_per_atom": 341, "band_gap_eV": 3.07, "magnetic_order": "none"}, "notes_on_the_results": {"notes": ["Spin–orbit coupling doesn't change the gap in r²SCAN on this structure, and so is taken not to change HSE06's.", "The remaining notes are on the crystal's structure and ground state.", "The crystal's relaxation moved far from the starting structure.", "Its volume ends 9% smaller and its cell's a ends 13% shorter than in the measured structure from which it began. The calculation leaves out thermal and zero-point expansion."]}, "run_times": {"this_property": ["HSE06 single point with band energies (68 atoms, 12 k-points, bands at 7 k-points): 44 s on 32 vCPUs (Intel Xeon).", "r²SCAN single point, 2 runs (68 atoms): 11 s (72 k-points) and 14 s (20 k-points) on 16 vCPUs.", "r²SCAN single point with band energies, 2 runs (68 atoms, 20 k-points): 8 s (bands at 15 k-points) and 15 s (bands at 67 k-points) on 16 vCPUs (AMD EPYC).", "r²SCAN+SOC single point with band energies (68 atoms, 20 k-points, with a search for the band edges over many further k-points): 55 s on 16 vCPUs (Intel Xeon).", "Together these used 51 vCPU-minutes.", "Of these, the runs added for a study of the band edges with spin–orbit coupling (methods run: r²SCAN, r²SCAN+SOC) used 27 vCPU-minutes.", "A calculation may also rest on runs that weren't added for it."]}}